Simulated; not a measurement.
{"formula": "Sc2Co5SiB2", "space_group": "P4/mbm", "property": "magnetic ground state among collinear orders", "method": {"name": "r²SCAN", "program": "dft", "known_error": "On metals of V to Ni other than oxides and halides in our tests, it told rightly whether a magnet has a net moment or is an antiferromagnet in 82 of 96, made strong magnets' net moments 14% too large on average, and gave moments to 13 of 22 that have no magnetic order. Its competing phases and elements may have used any of our builds. Put on one zero, their energies agreed within 0.13 meV per atom in nine of ten, but about one magnetic run in fifty ended in another state."}, "notes": ["The moments are spins alone, and a site's is that within a sphere whose radius is about 0.4 of its atom's shortest bond.", "A label such as Co1 counts that element's sites, in the structure's order.", "The polarisation is averaged over about 0.1 eV.", "Moments that are too large can reverse the polarisation's sign, as they do in iron.", "In our tests r²SCAN made most magnetic metals' net moments too large, a few by over half. A weak moment can be several times too large, and even a large one may not be real."], "caution": "Some of these results are doubtful; see the notes after them.", "values": {"magnetic_order": "ferromagnetic", "kind_of_order_is_decided_in_this_method": false, "net_moment_μB_per_formula_unit": 1.08, "magnetisation_T": 0.12, "site_moments_μB": {"Sc": -0.14, "Co1": 0.44, "Co2": 0.42, "B": -0.03}, "spin_polarisation_at_fermi_level_percent": 52, "list_of_orders": [{"order": "parallel spins", "energy_meV_per_magnetic_atom": 0}, {"order": "spins opposed in half of the Co1–Co2 pairs at 2.52 Å, none of the Co2–Co2 pairs at 2.63 Å and none at 3.92 Å", "energy_meV_per_magnetic_atom": 0.7}, {"order": "spins opposed in all of the Co1–Co2 pairs at 2.52 Å, none of the Co2–Co2 pairs at 2.63 Å and none at 3.92 Å", "energy_meV_per_magnetic_atom": 2.6}]}, "structure": {"cell": {"a": 8.634, "c": 2.883}, "sites": [["Sc", "4g", 0.176, 0.676, 0], ["Co", "2c", 0, 0.5, 0.5], ["Co", "8j", 0.0682, 0.2164, 0.5], ["Si", "2a", 0, 0, 0], ["B", "4g", 0.3788, 0.8788, 0]], "relaxed_in": "r²SCAN", "starting_structure": "a calculated one from the Alexandria database"}, "ground_state": {"method": "r²SCAN", "program": "dft", "energy_above_hull_meV_per_atom": 0}, "notes_on_the_results": {"notes": ["By their coarse meshes of k-points, the list's energies can be several meV off.", "The magnetic order is undecided, since the lowest states are too close to rank with confidence. The values are for one of them. DFT often gives a metal weak moments that the real one lacks, so this one's may not be real.", "This is the lowest state found from 79 collinear starts. The list's distances and energies, per Co, are from rougher runs with fewer k-points, on the structure relaxed from parallel spins. With the two compared states relaxed and with the full k-points, the best other state lies 0.5 meV per Co higher. The list leaves out further states, from +5.7 up.", "It isn't a half-metal: the minority spin has a gap of 0.21 eV, but the Fermi level lies 0.05 eV below it."]}}